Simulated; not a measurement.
{"material": "amorphous Al₉₁Zr₉ oxynitride with 41% N", "nominal_atomic_percent": {"Al": 39.87, "N": 23.03, "O": 33.15, "Zr": 3.94}, "how_its_cells_were_made": "The learned potential PET-MAD-S 1.6 cooled 6 melts of about 101 atoms (starting temperature 3500 to 4200 K) at 76 to 240 K/ps, with its pressure corrected to DFT's, to 45% of their starting temperature, and then to 300 K in a few ps. VASP, in r²SCAN+rVV10 without spin, then relaxed each glass's atoms and volume at 0 K. Springs kept the hot anions from pairing. So fast a quench leaves more disorder than a real glass has, and the composition may really crystallise or unmix.", "cells": 6, "density": {"method": "The volume that VASP's r²SCAN+rVV10 gave after the learned potential's quench.", "known_error": "It was 4% from the measured density (root mean square) in 45 oxide glasses and dense films.", "g_per_cm3": 3.42}, "thermal_conductivity": {"method": "Calculated by the harmonic theory of Allen and Feldman, in r²SCAN+rVV10 without spin, by our plane-wave PAW DFT code. That relaxed each cell's atoms again at its volume, to 0.003 eV/Å, and found its force constants by perturbation theory, at 500 eV and Γ. They were interpolated to 4×4×4 wavevectors, with the long-ranged forces of the Born charges. A mode's diffusivity sums its couplings to the others by the heat flux, and we gave that sum's delta function a Gaussian's standard deviation of 1.5 to 1.6 meV, which is four spacings of the lower half of the modes. The modes have Bose–Einstein statistics, and the structure is frozen at every temperature. Anharmonicity, the long free paths of sound waves, any electrons' heat and a film's interfaces are left out.", "known_error": "It usually reads low, and it failed its check on films. For about 55 bulk oxide glasses at room temperature, it gave a median 0.8 of the measured value, and 0.65 to 1.1 for eight in ten. About a quarter of those were measured as diffusivities, which we multiplied by our own heat capacities. For 19 oxide and nitride films the median was 0.8 too, but that range was 0.5 to 1.6, and it predicted the changes between one laboratory's films no better than assuming none. In–Zn and In–Ga–Zn oxides read 0.45 to 0.75, and no oxide of Hf or Zr could be checked. Other temperatures are nearly unchecked, and the cold values can be much lower still, as Si₃N₄'s was at 100 K.", "numerical_tests": "In tests on three to fourteen oxide cells each, other k-points, a higher cutoff or HSE06 moved the value at 300 K by under 2%. Twice the atoms moved Al₂O₃'s by 2%, and SiO₂'s by −1 ± 8%. VASP's force constants, with our own sum, agreed within 3% in two cells.", "cautions": ["Some of these results are doubtful; see the notes after them."], "at_300_k_w_per_m_k": 1.41, "its_standard_error_over_the_cells": 0.02, "by_cell_at_300_k_w_per_m_k": {"1": 1.44, "2": 1.46, "3": 1.34, "4": 1.37, "5": 1.42, "6": 1.41}, "thermal_diffusivity_at_300_k_mm2_per_s": 0.587, "by_temperature_w_per_m_k": {"100 K": 0.527, "150 K": 0.848, "200 K": 1.09, "250 K": 1.27, "300 K": 1.41, "400 K": 1.58, "500 K": 1.67, "600 K": 1.73}, "notes_on_the_results": {"cautions": ["In every cell, halving or doubling the Gaussian changes the value at 100 K by 10 to 13%."]}}, "minimum_thermal_conductivity": {"method": "Cahill and Pohl's formula, for comparison, with the speeds of sound from Voigt's averages of VASP's r²SCAN+rVV10 elastic constants. For those a learned potential proposed how the ions follow a strain.", "known_error": "For about 75 oxides and nitrides, the value at 300 K was a median 1.0 times the measured one, and 0.7 to 1.6 for eight in ten. Such cells' Young's moduli average about a fifth under the measured ones, so the speeds are probably a tenth low.", "longitudinal_and_transverse_speeds_km_per_s": [8.55, 4.66], "at_300_k_w_per_m_k": 1.5, "at_high_temperature_w_per_m_k": 2.0}, "thermodynamics": {"method": "Our harmonic sums over the same r²SCAN+rVV10 modes of our DFT code, at constant volume.", "known_error": "They weren't checked against measurements. They leave out anharmonicity, expansion, the glass transition and the configurational entropy.", "heat_capacity_j_per_g_k": {"100 K": 0.193, "150 K": 0.35, "200 K": 0.491, "250 K": 0.608, "300 K": 0.701, "400 K": 0.83, "500 K": 0.907, "600 K": 0.956}, "vibrational_entropy_at_300_k_j_per_k_and_mole_of_atoms": 12.9, "zero_point_energy_mev_per_atom": 90.6}, "vibrations": {"method": "Our sums over the same harmonic r²SCAN+rVV10 modes and Allen–Feldman diffusivities of our DFT code, with the cells pooled. A participation ratio is 1 where all atoms share a mode's energy equally.", "known_error": "They weren't checked against measurements. In four cells of various glasses, VASP's wavenumbers agreed within about 5 cm⁻¹ (root mean square). So small a cell describes the lowest band poorly, and overstates a localised mode's participation ratio.", "columns": ["per cent of the modes", "their mean diffusivity in mm²/s", "per cent of the conductivity at 300 K", "their mean participation ratio at Γ", "per cent of the infrared intensity at Γ, by the Born charges of every cell"], "by_wavenumber_per_cm": {"0 to 50": [0.1, 2.87, 1.1, null, 0.0], "50 to 100": [1.6, 1.531, 6.6, 0.16, 0.3], "100 to 150": [4.3, 0.836, 9.2, 0.3, 0.7], "150 to 200": [6.1, 0.704, 10.6, 0.41, 1.4], "200 to 250": [7.0, 0.704, 11.8, 0.47, 1.9], "250 to 300": [7.6, 0.703, 12.2, 0.47, 2.8], "300 to 350": [7.6, 0.681, 11.2, 0.48, 3.4], "350 to 400": [6.8, 0.639, 8.9, 0.47, 3.7], "400 to 450": [6.1, 0.578, 6.6, 0.47, 4.4], "450 to 500": [5.9, 0.513, 5.3, 0.45, 4.6], "500 to 550": [6.1, 0.442, 4.3, 0.43, 8.2], "550 to 600": [6.2, 0.354, 3.2, 0.39, 9.9], "600 to 650": [6.3, 0.273, 2.3, 0.34, 11.9], "650 to 700": [5.7, 0.25, 1.7, 0.32, 13.9], "700 to 750": [5.6, 0.244, 1.4, 0.28, 10.9], "750 to 800": [5.6, 0.248, 1.3, 0.26, 10.6], "800 to 850": [4.5, 0.266, 1.0, 0.26, 4.7], "850 to 900": [3.4, 0.3, 0.7, 0.21, 3.8], "900 to 950": [2.3, 0.246, 0.4, 0.11, 1.7], "950 to 1000": [1.1, 0.156, 0.1, 0.05, 1.0], "1000 to 1050": [0.1, 0.044, 0.0, 0.03, 0.1]}}, "dielectric_response": {"method": "Perturbation theory in r²SCAN+rVV10 by our DFT code, on a shifted 2×2×2 mesh, with the ions' part from the harmonic modes at Γ. One soft mode can dominate that part in a cell, so these are medians over every cell.", "known_error": "These weren't themselves checked against measurements. In 356 oxide cells both constants were a median 2% above those of a method in VASP, whose static constant erred by about 25% against measured oxides. That one was 1.6 to 1.8 times too high for five of nine films with much La or Zr, and only 0.4 to 0.6 of the four highest measured constants, those of Nb₂O₅, SrTa₂O₆, LaLuO₃ and a bismuth borate.", "electronic_dielectric_constant": 3.69, "static_dielectric_constant": 10.4, "mean_born_charges_e": {"Al": 2.71, "N": -2.42, "O": -2.1, "Zr": 4.41}}, "notes_on_the_results": {"remarks": ["1 of the 6 melts showed Bragg peaks at first, and ended amorphous only when cooled again, faster."]}, "run_times": ["r²SCAN+rVV10 relaxation, perturbation theory with a field and Allen–Feldman sums in our DFT code, 6 runs (98 to 105 atoms): 258 to 419 s each on 16 vCPUs (AMD EPYC)."]}